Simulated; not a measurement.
{"formula": "YPSe2S2", "space_group": "P-1", "property": "effective masses", "method": {"name": "r²SCAN+rVV10 without spin–orbit coupling or phonons, as the bare bands' conductivity masses, averaged over each edge's carriers at 300 K", "program": "The DFT code and BoltzTraP2 26.3.1", "known_error": "In our tests against HSE06 with spin–orbit coupling, r²SCAN's mean masses were 8% off for the electrons of 12 semiconductors and 13% off for the holes of nine, which were mostly too light."}, "notes": ["A carrier's mass is the harmonic mean over directions.", "The distance to the next band is the least at one k-point, among the states within 0.1 eV of the edge.", "Coordinates of k are in the reciprocal axes of the conventional cell.", "The remaining notes are on the crystal's structure and ground state.", "The gap in r²SCAN+rVV10 is typically 20 to 30% too narrow, by our tests."], "caution": "The crystal's structure or ground state is in some doubt; see the notes after the results.", "structure": {"cell": {"a": 6.524, "b": 6.733, "c": 6.853, "alpha": 94, "beta": 87.14, "gamma": 95.16}, "sites": [["Y", "2i", 0.2068, 0.2936, 0.0664], ["P", "2i", 0.3038, 0.7373, 0.7951], ["Se", "2i", 0.1081, -0.0202, 0.7451], ["Se", "2i", 0.3777, 0.736, 0.1093], ["S", "2i", 0.1017, 0.4874, 0.7414], ["S", "2i", 0.4393, 0.2526, 0.3778]], "relaxed_in": "r²SCAN+rVV10", "starting_structure": "a calculated one from the Open Quantum Materials Database"}, "values": {"electron_mass_mₑ": 1.0, "electron_masses_by_direction_mₑ": {"at 15° from [1−10]": 0.68, "at 19° from [11−1]": 0.89, "at 23° from c": 2.4}, "electron_mass_within_layers_mₑ": 0.81, "electron_density_of_states_mass_mₑ": 1.6, "effective_density_of_conduction_states_at_300_K_per_cm3": 5.2e+19, "conduction_bottom_at": "near k = (0.1, 0, 0.33)", "distance_to_the_next_conduction_band_eV": 0.33, "hole_mass_mₑ": 1.6, "hole_masses_by_direction_mₑ": {"at 20° from [01−1]": 1.0, "at 14° from [1−1−1]": 1.5, "at 20° from [101]": 3.5}, "hole_mass_within_layers_mₑ": 1.6, "hole_density_of_states_mass_mₑ": 2.7, "effective_density_of_valence_states_at_300_K_per_cm3": 1.1e+20, "valence_top_at": "near k = (−0.44, 0.01, 0.08)", "distance_to_the_next_valence_band_eV": 0.13}, "ground_state": {"method": "r²SCAN+rVV10", "program": "dft", "energy_above_hull_meV_per_atom": 5, "magnetic_order": "none"}, "notes_on_the_results": {"notes": ["The remaining notes are on the crystal's structure and ground state.", "The crystal's relaxation moved far from the starting structure."]}, "run_times": {"this_property": ["r²SCAN+rVV10 single point with band energies, 5 runs (12 atoms, 36 k-points): from 11 s (bands at 92 k-points) to 25 s (bands at 320 k-points) on 16 vCPUs (Intel Xeon), summing to 1.7 min.", "r²SCAN+rVV10 single point with band energies (12 atoms, 36 k-points, bands at 2 k-points): 14 s on 4 vCPUs (Intel Xeon).", "BoltzTraP2, band interpolation and Boltzmann transport (12 atoms, 5 bands, 598 irreducible k-points): 6 s on 4 vCPUs (AMD EPYC).", "Together these used 28 vCPU-minutes."]}}